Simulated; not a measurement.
{"formula": "Np2O2Te", "space_group": "I4/mmm", "property": "relaxed structure and formation energy", "method": {"name": "r²SCAN", "program": "dft", "known_error": "On compounds of Pa to Cm in our tests, with or without rVV10, it missed over 50 measured formation enthalpies by 0.07 to 0.08 eV per atom and 147 volumes by 2.2% on average."}, "notes": ["A learned potential took the relaxation's first steps, and DFT finished it. No distortion of lower symmetry was looked for, except any that an order of spins or orbitals brings, so the crystal may be unstable against one.", "The values with spin–orbit coupling rest on a further run, with no atom moved and the spins started along c. All the others leave it out. With Pa to Cm we haven't tested the coupling's effect on the formation energy against measurement, and it can differ much between functionals and between programs.", "The hull is built from a list of measured and predicted phases of these elements, in the same method. Most of those were relaxed by a learned potential and then loosely by DFT, which in a few left the potential's cell as it was.", "In our tests the cohesive energies of Th to Cm missed by up to 1 eV per atom.", "The formation energy is relative to α-Np, O₂ molecules and trigonal Te.", "A partly filled 5f shell has several states in r²SCAN, and a calculation can end in one that is up to 0.1 eV per atom above the lowest, with another gap and another ranking of the magnetic orders.", "The moments on neptunium are the spins alone, without the orbital moment, which opposes the spin and is usually as large or larger. The real moments on neptunium, and their order, may be quite different, or they may vanish.", "Neptunium has no stable isotope, so this crystal is radioactive.", "Its gap is called direct or indirect in the zone of the magnetic cell, which is twice as large as the crystal's primitive cell and folds its bands. r²SCAN puts the filled 5f levels of neptunium too high and the empty ones too low, so the real gap may be much wider than r²SCAN's, as it was by 1.5 to 2 eV in our tests of three dioxides.", "With spin–orbit coupling a gap in r²SCAN is usually too narrow, so it needn't be nearer the real one than the gap without.", "r²SCAN can choose the wrong magnetic order, or give one to a crystal that really has none."], "structure": {"cell": {"a": 4.016, "c": 12.9}, "sites": [["Np", "4e", 0, 0, 0.3444], ["O", "4d", 0, 0.5, 0.25], ["Te", "2a", 0, 0, 0]], "relaxed_in": "r²SCAN", "before_relaxation": {"source": "a calculated one from the Alexandria database", "left_out_as_compressed": true, "compared_with": "the relaxed cell, which is over 3% larger"}}, "values": {"formation_energy_eV_per_atom": -2.935, "energy_above_hull_meV_per_atom": 0, "cohesive_energy_eV_per_atom": 6.27, "band_gap_eV": 1.23, "gap_is_direct": true, "least_direct_gap_eV": 1.23, "density_g_per_cm3": 10.11, "volume_Å3_per_atom": 20.81, "magnetic_order": "antiferromagnetic", "kind_of_order_is_decided_in_this_method": true, "net_moment_μB_per_formula_unit": 0.0, "formation_energy_with_spin_orbit_eV_per_atom": -2.858, "band_gap_with_spin_orbit_eV": 1.0, "dimensions_of_bonding": 3, "is_polar": false, "nearest_neighbours_Å": {"Np–O": 2.35, "Np–Te": 3.48}, "neighbours": {"Np": "4 O at 2.35 Å and 4 Te at 3.48 Å [NpO₄Te₄ square antiprism]", "O": "4 Np at 2.35 Å", "Te": "8 Np at 3.48 Å"}, "shortest_distances_of_other_pairs_Å": {"Np–Np": 3.74}, "lowest_mixture_of_other_formulas": [{"formula": "Np7O12", "space_group": "R-3", "share_of_atoms": 0.633, "formation_energy_eV_per_atom": -3.561, "structure_is_by_analogy": true}, {"formula": "NpTe", "space_group": "Fm-3m", "share_of_atoms": 0.2, "formation_energy_eV_per_atom": -1.332, "structure_is_from": "the Materials Project"}, {"formula": "Np2Te3", "space_group": "Pnma", "share_of_atoms": 0.167, "formation_energy_eV_per_atom": -1.458, "structure_is_by_analogy": true}], "energy_above_that_mixture_meV_per_atom": -170}, "notes_on_the_results": {"notes": ["Through its 4 O and 4 Te, Np shares faces with 5 Np, edges with 8 Np, and corners with 8 Np.", "Learned potentials relaxed some other structures of this formula and put them higher, and DFT didn't calculate them. The nearest is in space group P-3m1, and is estimated to lie about 90 meV per atom higher.", "The relaxed crystal is itself among the listed phases, one built by analogy with a form of Pu₂O₂Te.", "In its magnetic order, a distortion strains the crystal by up to 0.8% and shifts atoms by up to 0.04 Å, which is averaged out in the structure that is given. Before that averaging, Np has 4 O (1 at 2.32, 2 at 2.35 and 1 at 2.37 Å)."]}, "run_times": {"relaxation_and_ground_state": ["The learned potential PET-OMat, first guess at the structure, which DFT may not use (5 atoms): 10 s on 4 vCPUs (AMD EPYC).", "r²SCAN single point, 11 runs (spin-polarised): from 9 s (5 atoms, 100 k-points) to 44 s (5 atoms, 400 k-points) on 4 vCPUs, summing to 5.0 min.", "r²SCAN single point, 4 runs (10 atoms, spin-polarised): from 23 s to 53 s (both of those: 144 k-points, light settings) on 16 vCPUs, summing to 2.6 min.", "r²SCAN relaxation (5 atoms, 243 k-points, spin-polarised, 6 steps): 35 s on 4 vCPUs (AMD EPYC).", "r²SCAN relaxation (10 atoms, 60 k-points, spin-polarised, 7 steps): 1.9 min on 16 vCPUs (Intel Xeon).", "r²SCAN single point with band energies, 2 runs (10 atoms, 200 k-points, spin-polarised): 50 s (bands at 64 k-points) and 67 s (bands at 89 k-points) on 16 vCPUs (Intel Xeon).", "r²SCAN single point with band energies (10 atoms, 36 k-points, bands at 13 k-points, spin-polarised): 59 s on 4 vCPUs (Intel Xeon).", "r²SCAN+SOC single point with band energies, 2 runs (10 atoms, 36 k-points): 2.3 min (bands at 13 k-points) and 6.2 min (with a search for the band edges over many further k-points) on 16 vCPUs.", "Together these used 4.4 vCPU-hours."]}}